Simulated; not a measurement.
{"formula": "Na2CaPbO4", "space_group": "P2/m", "property": "electric field gradients and quadrupole couplings", "method": {"name": "r²SCAN", "program": "dft", "known_error": "In our tests on 74 crystals, 83 quadrupole couplings of various elements lay typically 10% from the measured ones, and within 25% four times in five, though small ones can be far off."}, "notes": ["The gradients are for atoms at rest. Vzz is the tensor's principal value of largest size. A coupling is the size of eQVzz/h, for the isotope's tabulated quadrupole moment Q (Stone, IAEA, INDC(NDS)-0833, 2021). A site's number counts its element's sites in the structure's order.", "Spin–orbit coupling is left out, which can move the gradients at and beside Pb. In our tests it moved some heavy elements' by next to nothing, and Bi's in Bi₂Se₃ by over half.", "We haven't compared a gradient at Pb with measurement, so the known error doesn't cover it.", "The remaining notes are on the crystal's structure and ground state.", "The gap in r²SCAN is typically 20 to 30% too narrow, by our tests."], "structure": {"cell": {"a": 5.785, "b": 3.371, "c": 5.824, "beta": 109.18}, "sites": [["Na", "1a", 0, 0, 0], ["Na", "1e", 0.5, 0.5, 0], ["Ca", "1f", 0, 0.5, 0.5], ["Pb", "1g", 0.5, 0, 0.5], ["O", "2m", 0.2627, 0, 0.7151], ["O", "2n", 0.2694, 0.5, 0.2732]], "relaxed_in": "r²SCAN", "starting_structure": "a calculated one from the Alexandria database"}, "values": {"sites": {"Na1": {"Vzz_1e21_V_per_m2": 0.55, "asymmetry": 0.13, "Vzz_axis": "towards a neighbouring O", "isotope": "23Na", "quadrupole_coupling_size_MHz": 1.38, "highest_NQR_line_MHz": 0.692}, "Na2": {"Vzz_1e21_V_per_m2": -0.62, "asymmetry": 0.63, "Vzz_axis": "along c", "isotope": "23Na", "quadrupole_coupling_size_MHz": 1.57, "highest_NQR_line_MHz": 0.833}, "Ca": {"Vzz_1e21_V_per_m2": 2.69, "asymmetry": 0.46, "isotope": "43Ca", "quadrupole_coupling_size_MHz": 2.66, "highest_NQR_line_MHz": 0.557}, "Pb": {"Vzz_1e21_V_per_m2": -27.2, "asymmetry": 0.44}, "O1": {"Vzz_1e21_V_per_m2": 11.7, "asymmetry": 0.05, "isotope": "17O", "quadrupole_coupling_size_MHz": 7.22, "highest_NQR_line_MHz": 2.16}, "O2": {"Vzz_1e21_V_per_m2": -7.85, "asymmetry": 0.51, "isotope": "17O", "quadrupole_coupling_size_MHz": 4.86, "highest_NQR_line_MHz": 1.39}}}, "ground_state": {"method": "r²SCAN", "program": "dft", "energy_above_hull_meV_per_atom": 23, "magnetic_order": "none"}, "run_times": {"this_property": ["r²SCAN single point with electric field gradients (8 atoms, 336 k-points): 16 s on 4 vCPUs (Intel Xeon)."]}}